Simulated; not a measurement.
{"property": "capture of carriers at a defect's level", "host": "4H-SiC", "formula": "SiC", "space_group": "P6_3mc", "defect": "S on a site of C next to vanadium (V, which isn't a vacancy) on a site of Si", "symbol": "S_C–V_Si", "level": "(+2/+1)", "lies_on": "the quasi-cubic site of C and the quasi-cubic site of Si", "series": ["Capture at the levels of S_C–V_Si in 4H-SiC", "Capture at the (+2/+1) level of S_C in 4H-SiC, alone and with a neighbouring defect", "Capture at the (+2/+1) level of V_Si in 4H-SiC, alone and with a neighbouring defect"], "method": "Every value is calculated by DFT, and not measured, in our plane-wave PAW DFT code. Each is under its method's name: the screened hybrid HSE06; DD-r²SCAN, which is r²SCAN with a share of 1/ε∞ = 0.151 of unscreened exact exchange; the middle-range hybrid HISS; or plain r²SCAN, whose gap is too narrow. The cell has 160 sites, on r²SCAN's lattice, with a shifted 2×2×2 k-mesh and smooth cutoffs centred on 390 eV (HSE06, DD-r²SCAN, HISS and r²SCAN). Each charge's start came from a search of many sites, shapes and spins in r²SCAN and HSE06, on an earlier build. HSE06 relaxed those starts. To find two states that a downhill path joins, one charge's structure is then given the other charge and relaxed. Each method relaxed both states at those spins, and followed each along the line through the minima, with closed shells kept unpolarised. Lower electronic states were searched for at both minima's structures, and not at the other points. The points take a looser SCF tolerance than the default, which moved a test's energy by under 0.2 meV. Where the carrier leaves its orbital on the defect, the difference of the two curves is extended as a straight line. Levels have Kumagai and Oba's correction (Phys. Rev. B 89, 195205), and count from that method's own band edges. The ions beyond the cell are added, as a second vibration that a point charge displaces, to the relaxation energies, Huang–Rhys factors, light, barriers and cross-sections. Cross-sections follow Alkauskas, Yan and Van de Walle (Phys. Rev. B 90, 075202), on each method's anharmonic curves. All take HSE06's electron–phonon coupling with the bands within 26 meV of the edge, uncorrected for the cell's charge, and a point charge's Sommerfeld factor at HSE06's harmonic mean mass. That analysis is by our own code. There is no spin–orbit coupling, dispersion term, vibrational entropy or narrowing of the gap by vibrations.", "lab_check": {"result": "This kind missed most of the marks that were set before it was compared with measurements. Only its levels passed. The figures are HSE06's, mostly for Si, Ge and GaN, and no gate oxide or silicon nitride was checked.", "levels": "Passed in HSE06 and DD-r²SCAN, and missed in the other two. 55 of 57 were found, and missed by 0.13 eV on average (10% of the gap), and by up to 0.67. DD-r²SCAN's missed by 0.13, HISS's by 0.18 and r²SCAN's by 0.28. Differences within a host missed by 0.14 eV, which is 90% of their mean size, though those over 0.2 eV had the right sign in 93% of pairs. The only three in oxides (Ga₂O₃ and ZnO) were all about 0.4 eV too shallow (34 to 71% of their depth). HSE06's gaps of GaN and AlN are 8% too narrow, and the other hybrids' 5 to 16% too wide. Oxides' gaps may be further off.", "relaxation_energies": "Missed. 20 were too large by 0.17 eV on average (53% of the measured mean), as an offset and not a factor, and the other hybrids' were larger still. In GaN about 0.07 eV of that comes from how the measured ones are defined. Changes within a host were good to 28%, and those over 0.1 eV had the right sign in 96% of pairs. Ten phonon energies were 37% too low, largely as they leave out the ions beyond the cell.", "light": "Missed. All 16 energies were too low, by 0.45 eV on average (17%; DD-r²SCAN's missed by 12% and HISS's by 11%) and by up to 1.3 in ZnO, though changes over 0.2 eV within a host all had the right sign. Ten widths in GaN were within 11% on average, but their order was unreliable.", "cross_sections": "Missed badly. 30 of 44 got a value. The 16 that release under three times their relaxation energy were off by a median factor of 10, and by up to 10⁵. The other 14 were off by a median factor of about 6,000, and by up to 10¹⁰ or more, nearly all too low, as were all 7 at attractive centres.", "barriers": "Missed. The cross-sections' own had a value for only 11, which missed by 0.02 eV on average, or as much as their size. Of the 16 classical barriers on the curves, 8 were under 0.1 eV, and the rest were 0.12 to 2.3 eV. So a high barrier or a small cross-section here doesn't show that the real capture is slow."}, "known_error": "A random sample, of 69 levels of 25 defects, was repeated in HSE06 in a cell about twice as large, at one k-point. In gaps over 2 eV the levels moved by 0.3% of the gap on average, the relaxation energies by 1.5% of their mean and the barriers by 5% of theirs. In narrower gaps those were 1.3%, 7% and 27%, the last mostly in a few cases. Cross-sections typically moved under twofold, but at worst by over 10⁵ (in Ge). By the later, fuller set of those repeats, about one in nine distances between the minima, and one in seven Huang–Rhys factors, moved by 10% or more. Searching 26 crossings in all coordinates changed their barriers by about 20% of their mean, and lowered 5 by over 0.1 eV. In a small cell, VASP's HSE06 repeated 172 sums of the two relaxation energies to 0.3% of their mean in the wider gaps, and to 0.5% in the narrower. In one more it ended in another electronic state, and was 55% higher. A barrier that rests on an extended curve is rough. Searching 61 defects again, with three times the random moves, found a lower state at 7 of their 183 stable charges (4%).", "definitions": "Q is the mass-weighted distance along the straight line from the higher charge's minimum (x = 0) to the lower's (x = 1). A charge's relaxation energy is its energy at the other's structure above its own minimum. Its phonon energy is from the cell's curvature along Q about that minimum, and its Huang–Rhys factor counts the phonons in its relaxation. A barrier on the curves is the least classical energy at which the two states meet, with the carrier at its band's edge. Tunnelling or a crossing off the line can make a real activation energy far lower, and a repulsive centre's field adds to it. Marcus's is (released − λ)²/4λ, for the mean relaxation energy λ, where the two are within twofold. A capture is inverted if it releases more than the final charge's relaxation energy. Light's energies are vertical ones, between the level and that band's edge. They're given where they lie in the gap and both charges keep the carrier on the defect, and don't show that it glows. A width is at half height, for a Gaussian. It takes one vibration along the line for all those in the cell, and so is narrower than they would give wherever soft and stiff ones both take part. A cross-section is for direct capture by many phonons alone, into one final structure, and is the coefficient over √(3kT/m), with the density-of-states mass. It leaves out capture through excited or hydrogen-like states, other vibrations, Auger capture and light, so a real one can be far larger. The carrier is taken to be in its band, though many oxides trap holes by themselves. A host's atom between the sites, with an empty site beside it, has sometimes just swung aside by about 1 Å, with its bonds whole. A small v is a vacancy.", "notes_with_values_in_HSE06_unless_they_name_another_method": ["Some of these results are doubtful; see the notes after them."], "band_gap_eV": {"HSE06": 3.14, "DD-r²SCAN": 3.5, "HISS": 3.68, "r²SCAN": 2.61}, "level_above_valence_band_eV": {"HSE06": 0.95, "DD-r²SCAN": 1.03, "HISS": 0.98, "r²SCAN": 0.72}, "distance_between_the_minima_u½Å": {"HSE06": 1.14, "DD-r²SCAN": 1.12, "HISS": 1.15, "r²SCAN": 1.08}, "longest_move_of_an_atom_Å": {"HSE06": 0.13, "DD-r²SCAN": 0.13, "HISS": 0.13, "r²SCAN": 0.13}, "part_of_each_relaxation_energy_from_ions_beyond_the_cell_eV": 0.09, "states": [{"charge": 2, "net_spin_μB": 1, "structure_in_HSE06": "One S lies on a 4-fold site of C, with 3 Si at 2.19 to 2.20 Å and 1 V at 2.38 Å. One V lies 0.69 Å from a 4-fold site of Si, with 4 C at 1.88 to 2.33 Å, 1 S at 2.38 Å and 1 Si at 2.61 Å. Those two atoms are 2.38 Å apart.", "relaxation_energy_eV": {"HSE06": 0.43, "DD-r²SCAN": 0.43, "HISS": 0.47, "r²SCAN": 0.39}, "phonon_energy_meV": {"HSE06": 48, "DD-r²SCAN": 49, "HISS": 50, "r²SCAN": 47}, "Huang_Rhys_factor": {"HSE06": 7.9, "DD-r²SCAN": 7.7, "HISS": 8.4, "r²SCAN": 7.1}}, {"charge": 1, "net_spin_μB": 2, "structure_in_HSE06": "One S lies on a 4-fold site of C, with 3 Si at 2.18 Å and 1 V at 2.31 Å. One V lies 0.56 Å from a 4-fold site of Si, with 4 C at 1.98 to 2.48 Å and 1 S at 2.31 Å. Those two atoms are 2.31 Å apart.", "relaxation_energy_eV": {"HSE06": 0.45, "DD-r²SCAN": 0.45, "HISS": 0.5, "r²SCAN": 0.41}, "phonon_energy_meV": {"HSE06": 49, "DD-r²SCAN": 50, "HISS": 51, "r²SCAN": 48}, "Huang_Rhys_factor": {"HSE06": 8.2, "DD-r²SCAN": 8.1, "HISS": 8.8, "r²SCAN": 7.4}}], "electron_capture": {"reaction": "S_C–V_Si(+2) + e⁻ → S_C–V_Si(+1)", "centre": "attractive", "energy_released_eV": {"HSE06": 2.19, "DD-r²SCAN": 2.47, "HISS": 2.71, "r²SCAN": 1.89}, "barrier_rests_on_an_extended_curve_in": "HSE06, DD-r²SCAN, HISS and r²SCAN", "barrier_on_the_curves_eV": {"DD-r²SCAN": "over 2.5", "HISS": "over 2.5"}, "Marcus's_barrier_eV": {"HSE06": 1.73, "DD-r²SCAN": 2.34, "HISS": "over 2.5", "r²SCAN": 1.39}, "emitted_light_eV": {"HSE06": 1.74, "DD-r²SCAN": 2.02, "HISS": 2.2, "r²SCAN": 1.48}, "its_width_at_0_K_eV": {"HSE06": 0.4, "DD-r²SCAN": 0.4, "HISS": 0.42, "r²SCAN": 0.38}, "absorbed_light_that_frees_the_carrier_eV": {"HSE06": 2.62, "DD-r²SCAN": 2.9, "HISS": 3.18, "r²SCAN": 2.27}, "doubts_on_the_cross_section": "In HSE06 the capture releases over three times its relaxation energy, where one vibration gives far too little, and other routes usually take over. An attractive centre often captures much faster through its hydrogen-like states.", "direct_multiphonon_cross_section_at_300_K_cm²": {"HSE06": 7.9e-24, "DD-r²SCAN": "under 1e-24", "HISS": "under 1e-24", "r²SCAN": 5e-22}, "in_HSE06": {"coupling_eV_per_u½Å": 0.056, "coupling_taken_at": "S_C–V_Si(+2)", "Sommerfeld_factor_at_300_K": 19.0, "coefficient_at_300_K_cm³_per_s": 1.6e-16, "cross_section_cm²": {"150 K": 3.6e-24, "450 K": 3.6e-23}, "its_activation_energy_near_300_K_eV": 0.07}}, "hole_capture": {"reaction": "S_C–V_Si(+1) + h⁺ → S_C–V_Si(+2)", "centre": "repulsive", "energy_released_eV": {"HSE06": 0.95, "DD-r²SCAN": 1.03, "HISS": 0.98, "r²SCAN": 0.72}, "barrier_rests_on_an_extended_curve_in": "HSE06, DD-r²SCAN, HISS and r²SCAN", "barrier_on_the_curves_eV": {"r²SCAN": 0.07}, "Marcus's_barrier_eV": {"HSE06": 0.15, "DD-r²SCAN": 0.2, "HISS": 0.12, "r²SCAN": 0.07}, "emitted_light_eV": {"HSE06": 0.52, "DD-r²SCAN": 0.6, "HISS": 0.5, "r²SCAN": 0.33}, "absorbed_light_that_frees_the_carrier_eV": {"HSE06": 1.4, "DD-r²SCAN": 1.48, "HISS": 1.48, "r²SCAN": 1.13}, "direct_multiphonon_cross_section_at_300_K_cm²": {"HSE06": 1.1e-19, "DD-r²SCAN": 4.6e-20, "HISS": 1.6e-19, "r²SCAN": 4.7e-19}, "its_range_among_the_hybrids_in_decades": 0.5, "in_HSE06": {"coupling_eV_per_u½Å": 0.011, "coupling_taken_at": "S_C–V_Si(+2)", "Sommerfeld_factor_at_300_K": 0.0028, "coefficient_at_300_K_cm³_per_s": 1e-12, "cross_section_cm²": {"150 K": 1.3e-20, "450 K": 3.8e-19}, "its_activation_energy_near_300_K_eV": 0.08}}, "agreement_between_methods": {"the_level_lies": {"in the gap's lower half": "HSE06, DD-r²SCAN, HISS and r²SCAN"}, "the_lower_barrier_on_the_curves_is": {"the hole's": "HSE06, DD-r²SCAN, HISS and r²SCAN"}, "the_electron's_capture_is": {"inverted": "HSE06, DD-r²SCAN, HISS and r²SCAN"}, "the_hole's_capture_is": {"inverted": "HSE06, DD-r²SCAN, HISS and r²SCAN"}, "range_of_λ_among_the_hybrids_as_percent_of_its_mean": 10}, "atoms_in_HSE06": {"orbital_that_takes_the_carrier": "By Löwdin's projections at x = 0.5 and one k-point, which can make like atoms differ, it has 77% on V1 (mostly d) and 5% on C1 (mostly p), and 1% on the half of the atoms that is furthest from the defect.", "bonds_and_near_distances_that_change_most_Å_from_+2_to_+1": ["C4–V1 2.331 → 2.479", "Si4–V1 2.613 → 2.716", "C1–V1 1.882 → 1.981", "S1–V1 2.377 → 2.305", "Si4–C1 1.916 → 1.848", "Si5–C4 1.991 → 1.951"], "columns": "atom | place at x = 0, in Å from the defect's middle | move to x = 1, in Å | moments at x = 0 and 1, in μB | Bader charges likewise", "nearest_atoms": ["S1 | 0.00 0.02 1.19 | 0.00 0.01 0.05 | 0.01 0.05 | -1.49 -1.54", "V1 | 0.00 -0.02 -1.19 | 0.00 0.06 0.12 | 0.91 1.66 | 1.63 1.49", "C1 | 0.00 -1.91 -1.16 | 0.00 -0.04 -0.04 | -0.03 0.02 | -2.46 -2.66", "Si1 | 1.74 -0.97 2.08 | 0.00 0.00 0.00 | 0.00 0.01 | 2.84 2.84", "Si2 | -1.74 -0.97 2.07 | 0.00 0.00 0.00 | 0.00 0.01 | 2.84 2.84", "C4 | 0.00 0.04 -3.52 | 0.00 -0.01 -0.03 | 0.01 0.02 | -2.76 -2.80", "Si4 | 0.00 -1.84 -3.07 | 0.00 0.01 0.03 | 0.00 0.03 | 2.83 2.86", "Si5 | 0.00 0.04 -5.51 | 0.00 0.00 0.01 | 0.00 0.00 | 2.83 2.83"]}, "curves_in_HSE06": {"columns": "x | Q in u½Å | the cell's energy in eV above its own minimum, of S_C–V_Si(+2) | of S_C–V_Si(+1). Brackets mark a point that the curve leaves out, as one charge's electrons are changing their state there or before it, and a dash one that wasn't obtained.", "points": ["-2.63 | -2.99 | 2.609 | –", "-1.95 | -2.22 | 1.407 | (2.968)", "-1.29 | -1.47 | 0.606 | 1.854", "-0.63 | -0.72 | 0.144 | 0.964", "0.00 | 0.00 | 0.000 | 0.366", "0.25 | 0.28 | 0.022 | 0.206", "0.50 | 0.57 | 0.087 | 0.092", "0.75 | 0.85 | 0.195 | 0.023", "1.00 | 1.14 | (0.342) | 0.000", "1.62 | 1.84 | (0.779) | 0.140", "2.28 | 2.59 | (1.535) | 0.599", "2.95 | 3.36 | (2.612) | 1.398", "3.67 | 4.18 | (4.067) | 2.597"]}, "host_crystal": {"primitive_cell_Å": ["3.0779 0.0000 0.0000", "-1.5390 2.6655 0.0000", "0.0000 0.0000 10.0772"], "supercell_matrix": [[0, 4, 0], [2, -1, -1], [-5, -2, 0]], "nearest_image_Å": 12.3, "means_over_directions_in_r²SCAN": {"optical_permittivity": 6.64, "static_permittivity": 10.0, "mean_longitudinal_optical_phonon_meV": 121}, "masses_of_one_band_and_valley_in_HSE06": {"electron": {"density_of_states": 0.35, "harmonic_mean": 0.34}, "hole": {"density_of_states": 1.6, "harmonic_mean": 0.68}}}, "notes_on_the_results": {"notes_with_values_in_HSE06_unless_they_name_another_method": ["In HSE06, DD-r²SCAN, HISS and r²SCAN the carrier changes its orbital on the defect between the minima. The curves keep to one orbital, so barriers beyond that change are less sure."]}, "run_times": ["HSE06 relaxation and search for lower electronic states in our DFT code, 3 runs (160 atoms): 24 to 31 s each on one H100.", "HSE06 in our DFT code: both charges' relaxations, the points of both curves, and the searches for lower electronic states (160 atoms): 263 s on one H100.", "HSE06 relaxation of the perfect supercell, and band edges in the primitive cell, in our DFT code (160 atoms): 12 s on one H200.", "HSE06 electron–phonon couplings with the band edges in our DFT code (160 atoms): 83 s on one H100.", "DD-r²SCAN in our DFT code: both charges' relaxations, the points of both curves, and the searches for lower electronic states (160 atoms): 337 s on one H100.", "DD-r²SCAN relaxation of the perfect supercell, and band edges in the primitive cell, in our DFT code (160 atoms): 15 s on one H100.", "HISS in our DFT code: both charges' relaxations, the points of both curves, and the searches for lower electronic states (160 atoms): 324 s on one H100.", "HISS relaxation of the perfect supercell, and band edges in the primitive cell, in our DFT code (160 atoms): 33 s on one H200.", "r²SCAN in our DFT code: both charges' relaxations, the points of both curves, and the searches for lower electronic states (160 atoms): 1,755 s on 32 vCPUs (AMD EPYC 9755).", "r²SCAN relaxation of the perfect supercell, and band edges in the primitive cell, in our DFT code (160 atoms): 17 s on 32 vCPUs (AMD EPYC)."]}